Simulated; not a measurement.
{"formula": "TiTaNb", "space_group": "Fmm2", "property": "magnetic ground state among collinear orders", "method": {"name": "r²SCAN", "program": "dft", "known_error": "On metals with no moment on V to Ni or in an f shell in our tests, it told rightly whether a magnet has a net moment or is an antiferromagnet in 4 of 7, gave moments to 7 of 18 that have no magnetic order, and made weak magnets' moments several times too large. Its competing phases and elements may have used any of our builds. Put on one zero, their energies agreed within 0.13 meV per atom in nine of ten, but about one magnetic run in fifty ended in another state."}, "notes": ["The moments are spins alone, and a site's is that within a sphere whose radius is about 0.4 of its atom's shortest bond.", "The values with spin–orbit coupling rest on a further run, with no atom moved and the spins started along c. All the others leave it out."], "caution": "Some of these results are doubtful; see the notes after them.", "structure": {"cell": {"a": 3.319, "b": 4.557, "c": 14.109}, "sites": [["Ti", "4a", 0, 0, 0], ["Ta", "4a", 0, 0, 0.3348], ["Nb", "4a", 0, 0, 0.6676]], "relaxed_in": "r²SCAN", "starting_structure": "a calculated one, made by putting other elements into a structure from the Materials Project or the Crystallography Open Database and relaxing it with the learned potential PET-OMat"}, "values": {"magnetic_order": "antiferromagnetic", "kind_of_order_is_decided_in_this_method": true, "net_moment_μB_per_formula_unit": 0.0, "site_moments_μB": {"Ti": [0.58, -0.58]}, "with_spin_orbit": {"sizes_of_spin_moments_μB": {"Ti": 0.57}}, "without_it_on_the_same_k_points": {"sizes_of_spin_moments_μB": {"Ti": 0.58}}, "list_of_orders": [{"order": "parallel spins", "energy_meV_per_magnetic_atom": 0}, {"order": "spins opposed in none of the Ti–Ti pairs at 2.81 Å, none at 4.53 Å and all at 7.24 Å", "energy_meV_per_magnetic_atom": 4.3}, {"order": "spins opposed in half of the Ti–Ti pairs at 2.81 Å, none at 4.53 Å and half at 7.24 Å", "energy_meV_per_magnetic_atom": 4.7}, {"order": "the ground state's order (spins opposed in half of the Ti–Ti pairs at 2.81 Å, all at 4.53 Å and half at 7.24 Å)", "energy_meV_per_magnetic_atom": 7.5}]}, "ground_state": {"method": "r²SCAN", "program": "dft", "energy_above_hull_meV_per_atom": 46}, "notes_on_the_results": {"notes": ["By their coarse meshes of k-points, the list's energies can be several meV off.", "Another structure of this formula, one from Alexandria in space group P3m1, lies 9 meV per atom below the crystal.", "Spins are opposed in half of the Ti–Ti pairs at 2.82 Å and in all at 3.32 Å. The spins form alternating (111) layers, 2.6 Å apart. DFT often gives a metal weak moments that the real one lacks, so this one's may not be real.", "This is the lowest state found from nine collinear starts. The list's distances and energies, per Ti, are from rougher runs with fewer k-points, on the structure relaxed from parallel spins. With the two compared states relaxed and with the full k-points, this state lies 5.6 meV per Ti below parallel spins. The list leaves out the state without moments, which lies at +8.7.", "In its magnetic order, a distortion strains the crystal by up to 1.7%, which is averaged out in the structure that is given."]}}